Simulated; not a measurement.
{"fragment": "CH2", "formula": "CH2", "covered_by": "N*, 6 in the cell, or 5.4 a nm²", "face": "CoSi₂(111)", "about": "Part of a network of reactions for the thermal atomic layer deposition of CoSi2 on itself. The slab was cut from the crystal at rev-vdW-DF2's lattice (a = 5.349 Å), and is 10.7 Å thick, with its lowest 50% of atoms held and Si outermost. In rev-vdW-DF2 it had the lowest surface energy of 18 endings of 9 low-index faces that aren't polar, each in its smallest cell, at chemical potentials midway between those of the film's equilibria with its two neighbouring solids. In rev-vdW-DF2's tests of this slab with Cl, CO and an adatom, a finer k-mesh than the energies' moved an energy of adsorption by up to 0.02 eV (1.6%), a wider cell (where the site was the same) by 0.01 eV (1.2%), and more held layers by 0.09 eV (7.5%), where the percentages are of those energies' mean size.", "method": "Plane-wave PAW DFT in our DFT code. rev-vdW-DF2 made the structures and vibrations, from starts that learned potentials proposed, and r²SCAN+rVV10, optB88-vdW and RPBE are single points on those structures. optB88-vdW is close kin to rev-vdW-DF2, so their agreement shows little. RPBE has no dispersion, so it binds large fragments too weakly, to the slab and to each other. A star marks what is adsorbed. Energies are electronic, with no zero-point energy unless they say so. PET-MAD ran with D3 dispersion. The slab is Co36Si72, with its lowest 54 atoms held, in a cell of 1.12 nm² by 25 Å, with a dipole correction. Its k-mesh is 2×2 shifted for structures and 3×3 shifted for energies, which are extrapolated from a Gaussian smearing of 0.2 eV. Each energy had a search for lower electronic states. rev-vdW-DF2's also tested for a magnet, and the other methods have spin only where it found one. In a bond or a structure the slab's atoms are marked (s) and the layer's (l), and z is from the slab's highest atom under the layer alone. Atoms count as bonded within 1.22 times the sum of their covalent radii plus 0.1 Å, and hollows of different stacking aren't told apart. Wavenumbers are with the slab held still, so by the reduced mass the stretch of a bond to one of its atoms is too low, by up to about half where that atom is much the lighter. The layer is held still too, so the stretch of a heavy atom's bond to one of its light atoms can be several times too low. The layer's copies are spectators, and whatever the equation names is added to them. Every structure has that same count, which stay whole on the slab but are arranged anew, and its energy is taken against the layer alone, as its own search arranged it, which needn't be the lowest way. What is added can squeeze the spectators into the rest of a small cell, which can cost more than on a wide face at this coverage. Only a metal atom that is added, bare or in a complex, may bond to spectators, and not if one of its ligands is their like. Any other bond to one counts as another species, and so as another step. Whether such a layer would form, or last at a process's temperature, isn't tested here.", "the_layer_alone_in_rev-vdW-DF2": {"copies_by_their_bonds": {"N to 1 Co and 2 Si": 4, "N to 2 Co and 2 Si": 1, "N to 1 Co and 3 Si": 1}, "copies_under_a_slab_atom": 1, "it_rebuilds_the_face": "It moves atoms of the slab by up to about 1.5 Å."}, "known_errors": ["Against 9 binding energies of H, O and small molecules on Ru, Rh and Ir, derived from measurements, the mean absolute error was 0.33 eV (29% of the mean size) in rev-vdW-DF2, 0.49 (43%) in r²SCAN+rVV10, 0.33 (29%) in optB88-vdW and 0.29 (25%) in RPBE. In rev-vdW-DF2, all of them were too strong. RPBE's error is mostly that of NH₃ and two alkanes, which it binds too weakly or not at all. In rev-vdW-DF2, 7 differences between them of over 0.2 eV (0.61 on average) were 25% off, and 100% had the right sign. So rev-vdW-DF2 missed our pass mark (0.2 eV and 25%, with differences under 50% off and 85% right in sign). Trends between faces are barely tested. No measured case had a halogen, a precursor or a large ligand, or was on Mo or a compound.", "That check is of clean faces. Among spectators only two values were checked, water's binding among O on Ru and CO's barrier to burning among O on Rh (with 0.44 of a layer, against the measured 0.5), and the mean absolute error was 0.18 eV (20% of the mean size) in rev-vdW-DF2, 0.33 (37%) in r²SCAN+rVV10, 0.18 (21%) in optB88-vdW and 0.27 (30%) in RPBE. These are too few for a pass.", "A lower arrangement may exist. A fragment that is no step's reactant has seldom had such a start.", "Of 161 random states and tops on covered faces, a search twice as long from another seed found one lower by over 0.1 eV for 29 (18%), by 1.12 eV at most, and only a higher one for 25. It found one for 1 of the 2 that had none.", "In 14 random cases with no spin in the narrower cells, VASP's r²SCAN+rVV10 gave the saddles' heights over their two ends within 0.008 eV of this program's on average (1.0% of their mean size), and 0.04 eV at worst."], "search": "The learned potential PET-MAD relaxed 121 starts, and then 96 changes to the lowest. Some were set aside, as it bonded to a spectator (7 starts); one of the slab's atoms left its site (3 starts). Another learned potential relaxed the lowest again. DFT relaxed 3 of the proposed structures.", "reaction": "CH4(g) → CH2* + H2(g)", "its_energy_eV": {"covered": {"rev-vdW-DF2": 0.78, "r²SCAN+rVV10": 0.78, "optB88-vdW": 0.8, "RPBE": 1.2, "range": "0.42 eV, 47% of their mean size (0.02 eV without RPBE)", "signs": "agree"}, "clean": {"rev-vdW-DF2": 0.79, "r²SCAN+rVV10": 0.76, "optB88-vdW": 0.8, "RPBE": 1.18}}, "rise_from_the_clean_face_eV": {"rev-vdW-DF2": -0.01, "r²SCAN+rVV10": 0.02, "optB88-vdW": -0.01, "RPBE": 0.02, "range": "0.03 eV, of values near zero (0.03 eV without RPBE)", "signs": "too near zero to tell"}, "in_rev-vdW-DF2": {"bonded": "C to 1 Co and 1 Si", "bonded_on_the_clean_face": "C to 1 Co and 1 Si", "bonds_to_the_slab_Å": {"C1–Si(s)": [1.82], "C1–Co(s)": [2.12]}, "own_bonds_Å": {"C1–H2": 1.09, "C1–H3": 1.1}, "bader_charge_e": -0.88, "bader_charges_e": {"C1": -0.96, "H2": 0.03, "H3": 0.04}, "work_function_eV": {"the_layer_alone": 5.05, "with_it": 4.96}, "wavenumbers_cm-1": "132 324 628 683 761 832 1341 2982 3061", "to_the_nearest_spectators_Å": ["H3–N(l) 2.88", "C1–N(l) 4.61", "H3–N(l) 5.22"], "structure_Å": "C1 0.00 0.00 0.34; H2 -0.17 0.84 1.01; H3 0.48 -0.85 0.84; Co(s) 0.77 0.57 -1.55; Si(s) -1.27 -0.45 -0.89; N(l) -0.46 -3.46 0.09; N(l) -3.10 -3.27 -0.65; N(l) 1.16 -5.95 0.01"}, "doubts": ["Some of these results are doubtful; see the notes after them."], "notes_on_the_results": {"doubts": ["CH2*, with the layer, moves an atom of the slab by about 1.69 Å, so it doesn't simply lie on the face as that was cut.", "The layer itself may not last. In rev-vdW-DF2 a structure of it in which one of the slab's atoms left its site lay 0.71 eV lower, and was set aside."]}, "run_times": ["a search for a fragment's layers with the learned potential PET-MAD (126 atoms): 3,873 s on 16 vCPUs (AMD EPYC).", "anneals by molecular dynamics, and relaxations with a learned potential, and not DFT (114 atoms): 159 s on one shared H100.", "relaxations with a learned potential, and not DFT, 2 runs (114 to 117 atoms): 2 s each on one shared H100.", "rev-vdW-DF2 relaxation of a slab in our DFT code, 8 runs (114 to 117 atoms): 64 to 273 s each on 16 vCPUs (AMD EPYC, Intel Xeon).", "rev-vdW-DF2 single point on a slab in our DFT code, with a search for lower electronic states, 5 runs (114 to 117 atoms): 22 to 539 s each on 16 vCPUs (AMD EPYC, Intel Xeon).", "a search for a fragment's poses with the learned potential PET-MAD (111 atoms): 165 s on 16 vCPUs (AMD EPYC).", "a search for a fragment's poses among spectators with the learned potential PET-MAD (117 atoms): 759 s on 16 vCPUs (AMD EPYC).", "r²SCAN+rVV10 single point on a slab in our DFT code, with a search for lower electronic states, 3 runs (114 to 117 atoms): 97 to 462 s each on 16 vCPUs (AMD EPYC, Intel Xeon).", "optB88-vdW single point on a slab in our DFT code, with a search for lower electronic states, 3 runs (114 to 117 atoms): 41 to 62 s each on 16 vCPUs (AMD EPYC).", "RPBE single point on a slab in our DFT code, with a search for lower electronic states, 3 runs (114 to 117 atoms): 42 to 58 s each on 16 vCPUs (AMD EPYC, Intel Xeon).", "rev-vdW-DF2 force constants of an adsorbate by finite differences in our DFT code (117 atoms): 324 s on 16 vCPUs (AMD EPYC)."]}